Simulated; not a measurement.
{"formula": "PuPoO4", "space_group": "I4_1/amd", "property": "relaxed structure and formation energy", "method": {"name": "r²SCAN+U (U = 1 eV on Pu)", "program": "dft", "known_error": "On 18 oxides and halides of Np and Pu in our tests, each left out of the fit of its elements' energies, it missed measured formation enthalpies by 0.04 eV per atom on average, but, partly against estimated enthalpies, it put some halides 0.05 to 0.27 too low."}, "notes": ["DFT took every step of the relaxation. No distortion of lower symmetry was looked for, except any that an order of spins or orbitals brings, so the crystal may be unstable against one.", "The hull is built from a list of measured and predicted phases of these elements, in the same method. Most of those were relaxed by a learned potential and then loosely by DFT, which in a few left the potential's cell as it was.", "The energies of the metals with a U, and of O₂, F₂ and Cl₂, each have a shift that is fitted to measured formation enthalpies.", "The density takes Po's mass number as 209.", "The density takes Pu's mass number as 244.", "Nearly all the compounds of Po from which the hull is built are copies of like elements' compounds, so a missing competing phase is likelier than usual.", "The moments on plutonium are the spins alone, without the orbital moment, which opposes the spin and is usually as large or larger. The real moments on plutonium, and their order, may be quite different, or they may vanish.", "The formation energy isn't corrected for spin–orbit coupling.", "In our tests on NpO₂ and PuO₂, the gap in r²SCAN+U was 0.9 to 1.4 eV too narrow (against the measured gaps in McCleskey et al., J. Appl. Phys. 113, 013515, 2013).", "r²SCAN+U can choose the wrong magnetic order, or give one to a crystal that really has none."], "caution": "Some of these results are doubtful; see the notes after them.", "values": {"formation_energy_eV_per_atom": -2.361, "energy_above_hull_meV_per_atom": 39, "band_gap_eV": 1.46, "gap_is_direct": false, "least_direct_gap_eV": 1.49, "density_g_per_cm3": 10.74, "volume_Å3_per_atom": 13.32, "magnetic_order": "ferromagnetic", "kind_of_order_is_decided_in_this_method": true, "net_moment_μB_per_formula_unit": 4.0, "band_gap_with_spin_orbit_eV": 1.44, "dimensions_of_bonding": 3, "is_polar": false, "nearest_neighbours_Å": {"Po–O": 2.35, "Pu–O": 2.35}, "neighbours": {"Pu": "8 O at 2.35 Å [PuO₈ cube]", "Po": "8 O at 2.35 Å [PoO₈ cube]", "O": "2 Pu at 2.35 Å and 2 Po at 2.35 Å"}, "shortest_distances_of_other_pairs_Å": {"Pu–Pu": 3.84, "Pu–Po": 3.84, "Po–Po": 3.84}, "lowest_mixture_of_other_formulas": [{"formula": "PoO2", "space_group": "Pbca", "share_of_atoms": 0.5, "formation_energy_eV_per_atom": -1.189, "structure_is_by_analogy": true}, {"formula": "PuO2", "space_group": "Fm-3m", "share_of_atoms": 0.5, "formation_energy_eV_per_atom": -3.613, "structure_is_from": "the Materials Project"}], "energy_above_that_mixture_meV_per_atom": 39}, "structure": {"origin_choice": 2, "cell": {"a": 5.429, "c": 10.848}, "sites": [["Pu", "4a", 0, 0.75, 0.125], ["Po", "4b", 0, 0.25, 0.375], ["O", "16f", 0.2494, 0, 0]], "relaxed_in": "r²SCAN+U (U = 1 eV on Pu)", "before_relaxation": {"source": "a calculated one, made by putting other elements into a structure from the Materials Project or the Crystallography Open Database, with its cell estimated from like compounds, by learned potentials and a fit to DFT's volumes", "space_group": "I4_1/amd", "origin_choice": 2, "cell": {"a": 5.476, "c": 10.907}, "sites": [["Pu", "4a", 0, 0.75, 0.125], ["Po", "4b", 0, 0.25, 0.375], ["O", "16f", 0.2428, 0, 0]]}}, "notes_on_the_results": {"notes": ["The values with spin–orbit coupling rest on a further run, with no atom moved and the spins started along c. All the others leave it out. Spin–orbit coupling is strong in Po, and we haven't tested its effect on these compounds' formation energies. In those of the next element, At, that was about 0.2 eV for each At atom.", "Through its 8 O, Pu shares edges with 4 Pu and 8 Po. Through its 8 O, Po shares edges with 8 Pu and 4 Po.", "The formation energy is relative to Pu's fitted energy, simple cubic Po and O₂'s fitted energy.", "The PoO₂ in the mixture lies 73 meV per atom below a measured form, which is in space group Fm-3m (COD 1534201).", "Another structure of this formula, one built by analogy in space group P4/mmm, lies 2 meV per atom above the crystal, which counts as a tie, and has nearly the same volume.", "The relaxed crystal is itself among the listed phases, one built by analogy with a form of PaPuO₄.", "Polonium and plutonium have no stable isotopes, so this crystal is radioactive.", "An order of the f orbitals shifts atoms by up to 0.04 Å, which is averaged out in the structure that is given. Before that averaging, Pu has 8 O (6 at 2.34, 1 at 2.37 and 1 at 2.38 Å).", "Occupations of the f shells' natural orbitals, out of 1 for each spin, with U = 1 eV on Pu: Pu, majority 0.99 × 4, 0.19, 0.11, 0.10 and minority 0.14, 0.07 × 2, 0.05, 0.04 × 3. These 5f orbitals are found without spin–orbit coupling, which would mix them, so the real states are combinations of them.", "The electrons with a U may settle in several states, and this is the lowest that a search found in this cell. The orbitals with a U have less symmetry than the starting structure, and the atoms were free to follow.", "The band gap is indirect, from the zone-boundary point k = (0.5, 0, 0.5) to Γ. Both edges of the gap belong to the majority spin. The least direct gap within one spin lies at the zone-boundary point k = (0.5, 0, 0.5). Here k is in the reciprocal axes of the conventional cell."]}, "run_times": {"relaxation_and_ground_state": ["r²SCAN+U single point, 18 runs (spin-polarised): from 21 s (12 atoms, 32 k-points, light settings) to 2.9 min (24 atoms, 24 k-points, light settings) on 4 vCPUs (Intel Xeon), summing to 25 min.", "r²SCAN+U single point, 2 runs (spin-polarised, light settings): 46 s (24 atoms, 24 k-points) and 2.3 min (48 atoms, 16 k-points) on 16 vCPUs (Intel Xeon).", "r²SCAN+U search for the lowest filling of the orbitals, 3 runs (12 atoms, 16 k-points, spin-polarised, light settings): 15 s to 4.6 min each on 4 vCPUs (Intel Xeon), summing to 5.7 min.", "r²SCAN+U relaxation (12 atoms, 75 k-points, spin-polarised, 14 steps): 14 min on 4 vCPUs (Intel Xeon).", "r²SCAN+U relaxation, 6 runs (spin-polarised): from 2.3 min (12 atoms, 60 k-points, 8 steps) to 76 min (48 atoms, 96 k-points, 4 steps) on 16 vCPUs (Intel Xeon), summing to 2.0 h.", "r²SCAN+U single point with band energies, 2 runs (12 atoms, 384 k-points, spin-polarised): 1.7 min (bands at 44 k-points) and 2.2 min (bands at 116 k-points) on 16 vCPUs (Intel Xeon).", "r²SCAN+U single point with band energies (12 atoms, 36 k-points, bands at 16 k-points, spin-polarised): 32 s on 4 vCPUs (Intel Xeon).", "r²SCAN+U+SOC single point with band energies (12 atoms, 36 k-points, bands at 16 k-points): 3.0 min on 16 vCPUs (Intel Xeon).", "Together these used 37 vCPU-hours."]}}